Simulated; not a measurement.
{"formula": "NiPdTe3", "space_group": "Cmc2_1", "property": "Bader charges", "method": {"name": "r²SCAN, with Bader's analysis of the density", "program": "our DFT code", "known_error": "In our tests on over 100 crystals, our DFT code's and VASP's mean charges of an element differed by 0.01 e in the median, and by about 0.3 e at most, in perchlorates, where our DFT code's match a calculation with all the electrons."}, "notes": ["Sites are numbered by element in the order of the structure's list, and are given only where an element's atoms differ by 0.05 e or more.", "A Bader charge is not an oxidation state: in a salt it's usually smaller, and in an alloy it also counts how the atoms share the space.", "Our own script averages the atoms' charges, and gives any maximum of the density on a bond between two like atoms of a non-metal or metalloid to those atoms.", "Electrons between the atoms, as in an electride, count as an atom's unless the density has a maximum there.", "The values leave out spin–orbit coupling."], "values": {"mean_charges_e": {"Ni": 0.12, "Pd": -0.15, "Te": 0.01}, "charges_of_unlike_sites_e": {"Te1": 0.07, "Te2": -0.08, "Te3": 0.04}, "mean_basin_volumes_Å3": {"Ni": 13.0, "Pd": 17.9, "Te": 27.4}}, "structure": {"cell": {"a": 3.958, "b": 20.656, "c": 5.528}, "sites": [["Ni", "4a", 0, 0.1743, 0], ["Pd", "4a", 0, 0.4843, 0.0062], ["Te", "4a", 0, 0.0589, 0.8009], ["Te", "4a", 0, 0.2866, 0.2195], ["Te", "4a", 0, 0.3696, 0.7663]], "relaxed_in": "r²SCAN", "starting_structure": "a calculated one from the Alexandria database"}, "ground_state": {"method": "r²SCAN", "program": "our DFT code", "energy_above_hull_meV_per_atom": 46, "magnetic_order": "none"}, "run_times": {"this_property": ["Our DFT code, r²SCAN single point with Bader charges (10 atoms, 400 k-points): 80 s on 4 vCPUs (AMD EPYC)."]}}